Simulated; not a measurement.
{"formula": "C16H4F8S4", "space_group": "P2_1/c", "property": "electric field gradients and quadrupole couplings", "method": {"name": "r²SCAN+rVV10", "program": "dft", "known_error": "In our tests on 74 crystals, 83 quadrupole couplings of various elements lay typically 10% from the measured ones, and within 25% four times in five, though small ones can be far off."}, "notes": ["The gradients are for atoms at rest. Vzz is the tensor's principal value of largest size. A coupling is the size of eQVzz/h, for the isotope's tabulated quadrupole moment Q (Stone, IAEA, INDC(NDS)-0833, 2021). A site's number counts its element's sites in the structure's order.", "Our tests had no ²H. Where water or a CH₃, NH₃ or NH₄ group turns, a measured coupling is an average, and can be far smaller."], "caution": "Some of these results are doubtful; see the notes after them.", "structure": {"cell": {"a": 8.374, "b": 6.247, "c": 15.12, "beta": 99.04}, "sites": [["C", "4e", 0.0217, 0.2338, 0.0775], ["C", "4e", 0.0384, 0.1035, 0.0034], ["C", "4e", 0.0663, 0.6674, 0.3585], ["C", "4e", 0.1253, 0.167, 0.9351], ["C", "4e", 0.1386, 0.0352, 0.8643], ["C", "4e", 0.3437, 0.7079, 0.6621], ["C", "4e", 0.373, 0.5074, 0.6913], ["C", "4e", 0.4694, 0.5225, 0.5378], ["H", "4e", 0.2908, 0.6687, 0.1983], ["H", "4e", 0.3472, 0.0538, 0.2546], ["S", "4e", 0.3955, 0.723, 0.0592], ["S", "4e", 0.4581, 0.1681, 0.1223], ["F", "4e", 0.0842, 0.7064, 0.7897], ["F", "4e", 0.0906, 0.0731, 0.5871], ["F", "4e", 0.1987, 0.1435, 0.4377], ["F", "4e", 0.2202, 0.0989, 0.8]], "relaxed_in": "r²SCAN+rVV10", "starting_structure": "a measured one from the Crystallography Open Database"}, "values": {"sites": {"C1": {"Vzz_1e21_V_per_m2": 4.1, "asymmetry": 0.48}, "C2": {"Vzz_1e21_V_per_m2": 0.86, "asymmetry": 0.2}, "C3": {"Vzz_1e21_V_per_m2": 4.2, "asymmetry": 0.5}, "C4": {"Vzz_1e21_V_per_m2": 3.97, "asymmetry": 0.53}, "C5": {"Vzz_1e21_V_per_m2": 4.27, "asymmetry": 0.48}, "C6": {"Vzz_1e21_V_per_m2": -2.22, "asymmetry": 0.18}, "C7": {"Vzz_1e21_V_per_m2": -2.1, "asymmetry": 0.43}, "C8": {"Vzz_1e21_V_per_m2": 2.7, "asymmetry": 0.33}, "H1": {"Vzz_1e21_V_per_m2": 2.91, "asymmetry": 0.08, "isotope": "2H", "quadrupole_coupling_size_MHz": 0.201, "highest_NQR_line_MHz": 0.155}, "H2": {"Vzz_1e21_V_per_m2": 2.9, "asymmetry": 0.08, "isotope": "2H", "quadrupole_coupling_size_MHz": 0.2, "highest_NQR_line_MHz": 0.154}, "S1": {"Vzz_1e21_V_per_m2": -20.6, "asymmetry": 0.97, "Vzz_axis": "at 90° to its shortest bond (to C)", "isotope": "33S", "quadrupole_coupling_size_MHz": 34.6, "highest_NQR_line_MHz": 19.8}, "S2": {"Vzz_1e21_V_per_m2": -21.1, "asymmetry": 0.93, "Vzz_axis": "at 90° to its shortest bond (to C)", "isotope": "33S", "quadrupole_coupling_size_MHz": 35.5, "highest_NQR_line_MHz": 20.1}, "F1": {"Vzz_1e21_V_per_m2": 28.9, "asymmetry": 0.14}, "F2": {"Vzz_1e21_V_per_m2": 29.0, "asymmetry": 0.15}, "F3": {"Vzz_1e21_V_per_m2": 29.0, "asymmetry": 0.16}, "F4": {"Vzz_1e21_V_per_m2": 29.0, "asymmetry": 0.11}}}, "ground_state": {"method": "r²SCAN+rVV10", "program": "dft", "energy_above_hull_meV_per_atom": 363, "magnetic_order": "none"}, "notes_on_the_results": {"notes": ["By Löwdin's projections, S1's p orbital along the axis of Vzz holds 1.74 electrons, and the two across it 1.14 each on average; S2's p orbital along the axis of Vzz holds 1.75 electrons, and the two across it 1.14 each on average. These counts move charge from anions to cations, so they compare only between sites with like neighbours, and to about 0.03 electron. In our tests such counts followed large changes of a gradient, but not always those of about 10%.", "Where the asymmetry is near 1, Vzz's sign and axis say little.", "The remaining notes are on the crystal's structure and ground state.", "Its volume ends 5% smaller than in the measured structure from which it began. The calculation leaves out thermal and zero-point expansion.", "In our tests on crystals of molecules, so narrow a gap in r²SCAN+rVV10 was typically 25 to 40% narrower than HSE06's, which may itself be too narrow."]}, "run_times": {"this_property": ["r²SCAN+rVV10 single point with electric field gradients (64 atoms, 50 k-points): 39 s on 16 vCPUs (Intel Xeon).", "r²SCAN+rVV10 single point (64 atoms, 50 k-points): 43 s on 16 vCPUs (Intel Xeon).", "Together these used 22 vCPU-minutes."]}}